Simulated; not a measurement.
{"formula": "Ba2V2F11", "space_group": "P3_2", "property": "orbital make-up of the electronic states", "method": {"name": "r²SCAN+U (U = 1 eV on V), with Löwdin's projections of the states", "program": "our DFT code", "known_error": "In our tests on eleven compounds of Cr to Ni, VASP's U, which acts on other orbitals than our DFT code's, gave the d states 1 to 9 points more of the valence edge, in one made the lowest empty state another band's, and moved the d states' centre up by up to 0.4 eV and the anion's p down by up to 0.6 in the five where those were compared, while another choice of orbitals often changes a share by 10 to 60% of itself."}, "notes": ["Our DFT code projects the states on free atoms' orbitals, made orthogonal by Löwdin's method, and our own script averages over energy, so counts and shares are approximate.", "A shell's centre is the mean energy of the middle 80% of its filled states, over all its element's atoms, and its marks are the means around their 10% and 90% points. Its count includes its share of the bonds, so a formally empty shell has one too.", "What a shell has below the lowest energy that is counted, as in the 2s bands of N, O and F, is left out, so its count can be short.", "Energies are from the valence-band top, and states are counted down to −12 eV, or −17 for Ba 5p. A shell may have gaps between its marks, so its centre is a mean and needn't be a level. Weight in a distant band can pull a mark far out, and the centre too.", "The U lowers the filled states of the shell that it acts on and raises the empty ones, so these figures depend on its size.", "The shares of the highest filled and the lowest empty state are means over any states that are degenerate with them. Those within 0.3 eV can differ, since a flatter band nearby can outweigh that state.", "The rest of the states lies in shells that aren't named, such as most elements' outer s, or in no orbital, as between the atoms. Most metals' empty p shells aren't projected on, so their neighbours' counts and shares take in part of that weight.", "The empty d shell of Ba is projected on for the shares, and not for the counts.", "The d shell of Ba is wide enough to take in part of the neighbours' states, so its weight in the filled states can be too high.", "These states are calculated without spin–orbit coupling, which would split Ba 5p.", "The remaining notes are on the crystal's structure and ground state.", "In our tests on five chlorides and bromides, the gap in r²SCAN with a U was up to 1.5 eV too narrow. We have tested no fluoride, whose gap may be several eV too narrow.", "r²SCAN+U can choose the wrong magnetic order, or give one to a crystal that really has none."], "caution": "The crystal's structure or ground state is in some doubt; see the notes after the results.", "structure": {"cell": {"a": 9.236, "c": 10.83}, "sites": [["Ba", "3a", 0.1128, -0.0121, 0], ["Ba", "3a", 0.5147, 0.1721, 0.7573], ["V", "3a", 0.0476, 0.5574, 0.8618], ["V", "3a", 0.3425, 0.0932, 0.3734], ["F", "3a", -0.1461, 0.3625, 0.1603], ["F", "3a", 0.0853, 0.438, 0.7539], ["F", "3a", -0.0339, 0.1671, 0.4428], ["F", "3a", -0.0326, 0.646, -0.0241], ["F", "3a", 0.1177, 0.4661, 0.9909], ["F", "3a", 0.1658, 0.0003, 0.4822], ["F", "3a", 0.2495, 0.4864, 0.5224], ["F", "3a", 0.1896, 0.0424, 0.2418], ["F", "3a", 0.4333, 0.2215, 0.9782], ["F", "3a", 0.3782, 0.3268, 0.4], ["F", "3a", 0.653, 0.48, 0.5746]], "relaxed_in": "r²SCAN+U (U = 1 eV on V)", "starting_structure": "a calculated one from the Materials Project"}, "values": {"filled_shells": {"Ba 5p": {"electrons_per_atom": 5.9, "centre_eV": -10.99, "lower_mark_eV": -11.4, "upper_mark_eV": -9.6}, "V 3d": {"electrons_per_atom": 2.8, "centre_eV": -3.69, "lower_mark_eV": -6.8, "upper_mark_eV": -0.1}, "F 2p": {"electrons_per_atom": 5.6, "centre_eV": -4.54, "lower_mark_eV": -6.5, "upper_mark_eV": -2.6}}, "shares_within_0.3_eV_of_the_valence_band_top_percent": {"V 3d": 80, "F 2p": 18, "the rest": 1}, "shares_within_0.3_eV_of_the_conduction_band_bottom_percent": {"V 3d": 78, "F 2p": 19, "the rest": 2}, "shares_of_the_highest_filled_state_percent": {"V 3d": 78, "F 2p": 20, "the rest": 1}, "shares_of_the_lowest_empty_state_percent": {"V 3d": 79, "F 2p": 19, "the rest": 2}, "other_spins_edge_below_the_valence_band_top_eV": 2.21, "other_spins_edge_above_the_conduction_band_bottom_eV": 0.9, "top_and_bottom_have_opposite_spins": false}, "ground_state": {"method": "r²SCAN+U", "program": "our DFT code", "energy_above_hull_meV_per_atom": 105, "magnetic_order": "ferromagnetic", "kind_of_order_is_decided_in_this_method": false}, "notes_on_the_results": {"notes": ["The highest energy at which Ba 5p holds most of the states is −10.44 eV, and the next band begins 3.35 eV above that.", "The remaining notes are on the crystal's structure and ground state.", "The crystal's relaxation moved far from the starting structure.", "The magnetic order is undecided, since the lowest states are too close to rank with confidence.", "The electrons with a U may settle in several states, and this is the lowest that a search found in this cell."]}, "run_times": {"this_property": ["Our DFT code, r²SCAN+U single point with density of states, 2 runs (45 atoms, 48 k-points, 245-point k-mesh for the density of states, spin-polarised): 6.1 to 7.5 min each on 16 vCPUs (AMD EPYC).", "Of these, the runs added for the analysis of the shells (methods run: r²SCAN+U) used 98 vCPU-minutes.", "Of these, the runs added for the analysis of the band edges (methods run: r²SCAN+U) used 2.0 vCPU-hours.", "A calculation may also rest on runs that weren't added for it."]}}